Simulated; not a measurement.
{"formula": "Sr6ScCr(BO3)6", "space_group": "R-3", "property": "orbital make-up of the electronic states", "method": {"name": "r²SCAN+U (U = 1 eV on Cr), with Löwdin's projections of the states", "program": "our DFT code", "known_error": "In our tests on eleven compounds of Cr to Ni, VASP's U, which acts on other orbitals than our DFT code's, gave the d states 1 to 9 points more of the valence edge, in one made the lowest empty state another band's, and moved the d states' centre up by up to 0.4 eV and the anion's p down by up to 0.6 in the five where those were compared, while another choice of orbitals often changes a share by 10 to 60% of itself."}, "notes": ["Our DFT code projects the states on free atoms' orbitals, made orthogonal by Löwdin's method, and our own script averages over energy, so counts and shares are approximate.", "A shell's centre is the mean energy of the middle 80% of its filled states, over all its element's atoms, and its marks are the means around their 10% and 90% points. Its count includes its share of the bonds, so a formally empty shell has one too.", "What a shell has below the lowest energy that is counted, as in the 2s bands of N, O and F, is left out, so its count can be short.", "Energies are from the valence-band top, and states are counted down to −12 eV. A shell may have gaps between its marks, so its centre is a mean and needn't be a level. Weight in a distant band can pull a mark far out, and the centre too.", "The U lowers the filled states of the shell that it acts on and raises the empty ones, so these figures depend on its size.", "The shares of the highest filled and the lowest empty state are means over any states that are degenerate with them. Those within 0.3 eV can differ, since a flatter band nearby can outweigh that state.", "The rest of the states lies in shells that aren't named, such as most elements' outer s, or in no orbital, as between the atoms. Most metals' empty p shells aren't projected on, so their neighbours' counts and shares take in part of that weight.", "The empty d shell of Sr is projected on for the shares, and not for the counts.", "The d shells of Sr and Sc are wide enough to take in part of the neighbours' states, so their weight in the filled states can be too high.", "The remaining notes are on the crystal's structure and ground state.", "In our tests on oxides, the gap in r²SCAN with a U missed measured ones by 0.5 eV on average, and was about as often too wide as too narrow.", "r²SCAN+U can choose the wrong magnetic order, or give one to a crystal that really has none."], "caution": "The crystal's structure or ground state is in some doubt; see the notes after the results.", "values": {"filled_shells": {"Sc 3d": {"electrons_per_atom": 1.1, "centre_eV": -3.5, "lower_mark_eV": -5.8, "upper_mark_eV": -1.5}, "Cr 3d": {"electrons_per_atom": 4.1, "centre_eV": -1.96, "lower_mark_eV": -5.6, "upper_mark_eV": 0.0}, "B 2p": {"electrons_per_atom": 1.0, "centre_eV": -4.65, "lower_mark_eV": -5.4, "upper_mark_eV": -3.3}, "O 2p": {"electrons_per_atom": 5.1, "centre_eV": -2.92, "lower_mark_eV": -5.7, "upper_mark_eV": -1.0}}, "shares_within_0.3_eV_of_the_valence_band_top_percent": {"Cr 3d": 54, "O 2p": 40, "Sr 4d": 2, "B 2p": 1, "the rest": 3}, "shares_within_0.3_eV_of_the_conduction_band_bottom_percent": {"Cr 3d": 65, "O 2p": 19, "B 2p": 4, "Sr 4d": 2, "the rest": 10}, "shares_of_the_highest_filled_state_percent": {"Cr 3d": 53, "O 2p": 42, "Sr 4d": 2, "B 2p": 1, "the rest": 2}, "shares_of_the_lowest_empty_state_percent": {"Cr 3d": 62, "O 2p": 17, "B 2p": 6, "Sr 4d": 3, "Sc 3d": 1, "the rest": 10}, "other_spins_edge_below_the_valence_band_top_eV": 0.54, "other_spins_edge_above_the_conduction_band_bottom_eV": 0.62, "top_and_bottom_have_opposite_spins": false}, "structure": {"cell": {"a": 12.069, "c": 9.061}, "sites": [["Sr", "18f", 0.0409, 0.4722, 0.3053], ["Sc", "3a", 0, 0, 0], ["Cr", "3b", 0, 0, 0.5], ["B", "18f", 0.0559, 0.1887, 0.236], ["O", "18f", 0.0093, 0.2645, 0.1874], ["O", "18f", 0.0294, 0.8767, 0.1425], ["O", "18f", 0.0462, 0.1575, 0.3845]], "relaxed_in": "r²SCAN+U (U = 1 eV on Cr)", "starting_structure": "a calculated one from the Materials Cloud three-dimensional crystals database, as copied in the data set Massive Atomic Diversity"}, "ground_state": {"method": "r²SCAN+U", "program": "our DFT code", "energy_above_hull_meV_per_atom": 0, "magnetic_order": "ferromagnetic", "kind_of_order_is_decided_in_this_method": false}, "notes_on_the_results": {"notes": ["The remaining notes are on the crystal's structure and ground state.", "The magnetic order is undecided, since the lowest states are too close to rank with confidence. The spins lie 7.6 Å or more apart and hardly couple, so they would be paramagnetic at all but the lowest temperatures."]}, "run_times": {"this_property": ["Our DFT code, r²SCAN+U single point with density of states, 2 runs (32 atoms, 4×4×4 k-mesh, 8×8×8 k-mesh for the density of states, spin-polarised): 78 s to 2.4 min each on 16 vCPUs (AMD EPYC).", "Of these, the runs added for the analysis of the shells used 21 vCPU-minutes.", "Of these, the runs added for the analysis of the band edges used 38 vCPU-minutes."]}}